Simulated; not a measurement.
{"formula": "C16H11NO2", "space_group": "P-1", "property": "relaxed structure and formation energy", "method": {"name": "r²SCAN+rVV10", "program": "dft", "known_error": "On molecular and organic crystals with hydrogen in our tests, none with a Hubbard U, it put 14 formation energies 0.1 eV per atom below their measured enthalpies, and made volumes 5% too small, on average. Its competing phases and elements may have used any of our builds. Put on one zero, their energies agreed within 0.13 meV per atom in nine of ten, but about one magnetic run in fifty ended in another state."}, "notes": ["The hull is built from a list of measured and predicted phases of these elements, in the same method. Most of those were relaxed by a learned potential and then loosely by DFT, which in a few left the potential's cell as it was.", "The formation energy leaves out zero-point energy, which matters with so much hydrogen.", "The cohesive energy is relative to free atoms, and not to free molecules.", "An organic compound can lie far above the hull and still keep, since its bonds change only over high barriers.", "The groups are judged by their atoms' distances, and leave out bonds to metals.", "A label such as C1 counts that element's sites, in the structure's order.", "The formation energy is relative to graphite, H₂ molecules, O₂ molecules and N₂ molecules.", "Our list of phases has no other structure of this formula, so none was compared."], "caution": "Some of these results are doubtful; see the notes after them.", "structure": {"cell": {"a": 6.044, "b": 7.159, "c": 13.778, "alpha": 78.16, "beta": 78.51, "gamma": 76.49}, "sites": [["C", "2i", 0.0139, 0.1997, 0.3147], ["C", "2i", 0.0631, 0.7307, 0.5088], ["C", "2i", 0.0376, 0.3129, 0.8553], ["C", "2i", 0.0683, 0.7922, 0.7729], ["C", "2i", 0.1497, 0.1959, 0.5152], ["C", "2i", 0.1352, 0.7275, 0.6032], ["C", "2i", 0.1357, 0.26, 0.7631], ["C", "2i", 0.2053, 0.2019, 0.6104], ["C", "2i", 0.1901, 0.2834, 0.9234], ["C", "2i", 0.2997, 0.7128, 0.7815], ["C", "2i", 0.3668, 0.6468, 0.6132], ["C", "2i", 0.3697, 0.1811, 0.7364], ["C", "2i", 0.3825, 0.7142, 0.8741], ["C", "2i", 0.4255, 0.2059, 0.8987], ["C", "2i", 0.4488, 0.6383, 0.7008], ["C", "2i", 0.4804, 0.8457, 0.1948], ["H", "2i", 0.0469, 0.1534, 0.1633], ["H", "2i", 0.1427, 0.6194, 0.1281], ["H", "2i", 0.1931, 0.1358, 0.3205], ["H", "2i", 0.1282, 0.3257, 0.9967], ["H", "2i", 0.1965, 0.6685, 0.4523], ["H", "2i", 0.2911, 0.1264, 0.4642], ["H", "2i", 0.2485, 0.7795, 0.9324], ["H", "2i", 0.2979, 0.9007, 0.2147], ["H", "2i", 0.3724, 0.4244, 0.2919], ["H", "2i", 0.4648, 0.8109, 0.0456], ["H", "2i", 0.4824, 0.5938, 0.5494], ["O", "2i", 0.0306, 0.2747, 0.682], ["O", "2i", 0.4193, 0.3461, 0.1112], ["N", "2i", 0.4077, 0.1454, 0.6389]], "relaxed_in": "r²SCAN+rVV10", "before_relaxation": {"source": "a measured one from the Crystallography Open Database", "space_group": "P-1", "cell": {"a": 6.509, "b": 7.404, "c": 14.005, "alpha": 79.88, "beta": 80.77, "gamma": 68.56}, "sites": [["C", "2i", 0.0027, 0.2232, 0.318], ["C", "2i", 0.0657, 0.7393, 0.5037], ["C", "2i", 0.0685, 0.2789, 0.8581], ["C", "2i", 0.0774, 0.7634, 0.7684], ["C", "2i", 0.1403, 0.2046, 0.5177], ["C", "2i", 0.1412, 0.7294, 0.5978], ["C", "2i", 0.1516, 0.2422, 0.7649], ["C", "2i", 0.2032, 0.2049, 0.6118], ["C", "2i", 0.2213, 0.255, 0.9211], ["C", "2i", 0.3023, 0.704, 0.7757], ["C", "2i", 0.3668, 0.6675, 0.6066], ["C", "2i", 0.3727, 0.187, 0.7331], ["C", "2i", 0.3789, 0.6959, 0.8703], ["C", "2i", 0.4451, 0.1987, 0.8918], ["C", "2i", 0.4468, 0.6538, 0.6935], ["C", "2i", 0.4746, 0.8354, 0.2026], ["H", "2i", 0.022, 0.2048, 0.1763], ["H", "2i", 0.0829, 0.6822, 0.122], ["H", "2i", 0.1551, 0.182, 0.3206], ["H", "2i", 0.1714, 0.2775, 0.9855], ["H", "2i", 0.1763, 0.7016, 0.4526], ["H", "2i", 0.2536, 0.1616, 0.4684], ["H", "2i", 0.2727, 0.7252, 0.9237], ["H", "2i", 0.3235, 0.8723, 0.2229], ["H", "2i", 0.4009, 0.3896, 0.3031], ["H", "2i", 0.4566, 0.8163, 0.0635], ["H", "2i", 0.4671, 0.6343, 0.5517], ["O", "2i", 0.039, 0.2576, 0.6864], ["O", "2i", 0.4299, 0.3461, 0.1172], ["N", "2i", 0.4016, 0.1624, 0.6346]]}}, "values": {"formation_energy_eV_per_atom": -0.075, "energy_above_hull_meV_per_atom": 232, "cohesive_energy_eV_per_atom": 5.39, "band_gap_eV": 1.93, "gap_is_direct": false, "least_direct_gap_eV": 1.94, "density_g_per_cm3": 1.48, "volume_Å3_per_atom": 9.33, "magnetic_order": "none", "covalent_groups_of_non_metals_per_formula_unit": {"C16H11NO2": 1}, "dimensions_of_bonding": 0, "is_polar": false, "nearest_neighbours_Å": {"C–H": 1.08, "C–O": 1.22, "C–N": 1.31, "C–C": 1.35}, "neighbours": {"C1, C2, C3, C4, C5, C9, C11, C14, C15 and C16": "1 H at 1.08 to 1.09 Å and 2 C at 1.35 to 1.45 Å (C–C–C 115 to 127°)", "C6 and C10": "3 C at 1.40 to 1.46 Å", "C7": "1 O at 1.37 Å and 2 C at 1.38 and 1.40 Å", "C8": "1 N at 1.31 Å, 1 O at 1.38 Å and 1 C at 1.43 Å", "C12": "1 N at 1.38 Å and 2 C at 1.39 and 1.40 Å", "C13": "1 H at 1.11 Å, 1 O at 1.22 Å and 1 C at 1.46 Å (O–C–C 125°)", "H1, H2, H3, H4, H5, H6, H7, H8, H9, H10 and H11": "1 C at 1.08 to 1.11 Å", "O1": "2 C at 1.37 and 1.38 Å (104° apart)", "O2": "1 C at 1.22 Å", "N": "2 C at 1.31 and 1.38 Å (105° apart)"}, "lowest_mixture_of_other_formulas": [{"formula": "C", "share_of_atoms": 0.5}, {"formula": "NH3·H2O", "space_group": "Pbca", "share_of_atoms": 0.233, "formation_energy_eV_per_atom": -0.675}, {"formula": "CH4", "space_group": "I-43m", "share_of_atoms": 0.167, "formation_energy_eV_per_atom": -0.258, "structure_is_from": "the Materials Project"}, {"formula": "H2O", "space_group": "R-3", "share_of_atoms": 0.1, "formation_energy_eV_per_atom": -1.067, "structure_is_from": "the Materials Project"}], "energy_above_that_mixture_meV_per_atom": 232}, "measured": ["Measured at 294 K: a = 6.509 Å, b = 7.404 Å, c = 14.005 Å, α = 79.88°, β = 80.77° and γ = 68.56° (Acta Crystallographica E, 2007; COD 2214481). The relaxed volume is 8.9% smaller. In the measured cell, the relaxed fractional coordinates put every atom but H within 0.26 Å of its measured place, and every H within 0.49 Å. A measured place of H is often rough, above all where it was found with X-rays, which hardly see H and put it too near the atom that it is bonded to."], "notes_on_the_results": {"notes": ["DFT reaches this structure both by itself and after a learned potential has taken the relaxation's first steps. No distortion of lower symmetry was looked for, except any that an order of spins or orbitals brings, so the crystal may be unstable against one.", "Its volume ends 9% smaller and its cell's a ends 7% shorter than in the measured structure from which it began. The calculation leaves out thermal and zero-point expansion.", "The strongest bonds, judged by their lengths, form separate C₁₆H₁₁O₂N groups, and the shortest contact between those is H–H at 2.05 Å. Between atoms other than H it is C–O at 3.26 Å.", "No moments survive from a start with parallel spins.", "The band gap is indirect, from the zone-boundary point k = (0.5, 0.5, 0.5) to the zone-boundary point k = (0.5, 0.5, 0). At their nearest, the two edges' k-points lie 0.24 Å⁻¹ apart. The least direct gap lies at the zone-boundary point k = (0.5, 0.5, 0). Here k is in the reciprocal axes of the conventional cell.", "In our tests on crystals of molecules, so narrow a gap in r²SCAN+rVV10 was typically 25 to 40% narrower than HSE06's, which may itself be too narrow."]}, "run_times": {"relaxation_and_ground_state": ["The learned potential PET-MAD, first guess at the structure, which DFT may not use (60 atoms): 54 s on 4 vCPUs (AMD EPYC).", "r²SCAN+rVV10 single point, 2 runs (60 atoms, 18 k-points, spin-polarised): 19 to 24 s each on 16 vCPUs (Intel Xeon).", "r²SCAN+rVV10 relaxation, 5 runs (60 atoms): from 13 s (24 k-points, 2 steps) to 65 s (18 k-points, 18 steps) on 16 vCPUs (Intel Xeon), summing to 2.7 min.", "r²SCAN+rVV10 single point with band energies, 3 runs (60 atoms, 24 k-points): from 21 s (bands at 53 k-points) to 61 s (bands at 111 k-points) on 16 vCPUs (Intel Xeon), summing to 1.7 min.", "Together these used 86 vCPU-minutes."]}}